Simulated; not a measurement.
{"material": "amorphous SiO₂/largely crystalline HfO₂ with an oxide layer of Y", "family": "dipole layers between amorphous silica and largely crystalline hafnia", "design": {"dopant": "Y", "codopant": null, "share": 50}, "added_cations_1e14_per_cm2": {"Y": 7.26}, "method": "Learned potentials made this structure. NEP89 quenched the two films, and PET-MAD relaxed them, and then, with every mass set to 25 u, melted the middle of the stack at 5000 K, held it at 3200 K for 4.5 ps, cooled it to 1400 K in 9 ps and then to 100 K, and relaxed it. r²SCAN at 500 eV (PAW, Γ point, dipole correction) then relaxed it for up to 12 steps, towards 0.12 eV/Å. Atoms tagged 0 stayed where the potentials put them, and those tagged 2 moved as one body. The undoped stacks' and crystalline oxides' values were calculated beforehand in the DFT code, with the same PAW files. A threshold shift is the vacuum step of a blank, which is the same stack with a layer of HfO₂, less this stack's.", "check_against_measurements": "This method missed its check: for six elements, differences between mean shifts were 0.32 V off, where 0.25 was allowed and predicting no change gives 0.44. That supports a large change's direction, and not its size. The other quantities are unchecked. Measured with Y alone, in other stacks: −0.14 V for 0.1 nm of its oxide, and −0.22 V for 0.7 nm (Zheng et al., IEEE Transactions on Electron Devices, 2022).", "limits": "There is no silicon channel, gate metal or fixed charge, and the layer was put at the interface by hand. The potentials have no explicit long-range electrostatics. PET-MAD's energies favour large dipoles more than r²SCAN's do, so it probably exaggerates differences between layers. The slab's free faces can set its gap. The melt's height is fixed by an assumed volume for each oxide, which the added thickness mostly repeats.", "note": "This is one small glass. Its step scatters from glass to glass by 0.6 to 1.2 V, depending on the layer, so only the mean of many is a prediction. A state's shares are as the DFT code divides it among the atoms, and another division would give other shares.", "zero_of_the_shifts": "The blank only adds HfO₂ to HfO₂, which should shift nothing, yet its vacuum step lies 0.26 ± 0.05 V from that of the stack with no layer, for an unknown cause. So the zero of these shifts is unsure by about that much, and those from the blank were mostly more negative than the measured ones.", "threshold_shift_of_all_cells_V": {"mean": -0.468, "standard_error": 0.07, "cells": 128, "mean_from_the_stack_with_no_layer": -0.203}, "r2SCAN": {"vacuum_step_hafnia_less_silica_eV": -0.595, "slab_gap_eV": 4.253, "highest_filled_state_shares": {"Si": 0.0, "O": 0.95, "Hf": 0.04, "Y": 0.0}, "lowest_empty_state_shares": {"Si": 0.0, "O": 0.4, "Hf": 0.43, "Y": 0.17}, "threshold_shift_V": -1.258, "largest_force_left_eV_per_angstrom": 0.05, "dopants": {"Y": {"effective_coordination_number": 5.18, "oxygen_bond_angstrom": 2.242, "share_of_its_oxygens_on_Si": 0.39, "share_of_its_oxygens_on_Hf": 0.65}}, "Si_O_Si_bridges": 41, "oxygens_on_one_Si": 14, "O_O_bonds": 0}, "structure_from_the_learned_potentials": {"cell_angstrom": [10.5, 10.5, 29.0], "elements": "Si Si Si O O O O O Si O O O O O O O O O Si O Si O O O Si O O O O O Si O Si O O Si Si O Si Si Si O O O Si O O O Si O O Si O Si Si O O O O O O O O Si O O O Si Si O Si Si Hf O O Hf Hf O Hf O O O O O O Hf O Hf O Hf Hf O O Hf Hf O O O O Hf O O Hf O O O O Hf Hf Hf O Hf O O O O O Hf O O O O O Hf O Hf Hf O Hf O O O Hf O Hf O O O O O Hf O O O O O Y Y Y O Y Y O O O O O Y Y O O Y O O", "tags": "10100011001001011011010010101011010110001111011001101101000110010101100012212221222112122222121212221112112111221111212111212122111122222121112111111111111111111111", "positions_angstrom": [[4.585, 8.728, 11.236], [5.356, 6.507, 5.802], [5.39, 1.921, 9.12], [4.18, 5.397, 5.64], [1.628, 4.806, 5.569], [1.114, 8.47, 7.736], [4.669, 3.057, 10.052], [4.37, 5.143, 13.191], [8.049, 5.33, 6.013], [6.78, 2.412, 8.466], [2.316, 3.485, 11.837], [6.089, 2.103, 5.949], [2.906, 4.525, 7.865], [3.839, 1.423, 11.803], [0.042, 10.028, 5.937], [10.03, 4.414, 11.965], [0.707, 8.705, 10.345], [6.75, 5.894, 5.208], [2.792, 5.598, 9.14], [4.57, 7.398, 12.211], [1.043, 8.726, 6.143], [5.24, 8.213, 9.82], [2.514, 9.02, 5.584], [9.442, 9.755, 8.27], [0.922, 1.762, 9.356], [4.476, 9.098, 7.488], [3.09, 9.334, 11.014], [7.927, 3.803, 6.522], [1.14, 9.779, 12.776], [8.487, 1.21, 6.718], [0.03, 4.457, 10.414], [2.446, 2.254, 9.461], [0.017, 8.71, 8.893], [0.813, 5.82, 14.555], [3.513, 2.834, 5.928], [0.69, 10.424, 14.201], [8.612, 9.191, 15.572], [0.571, 7.324, 5.483], [4.574, 1.642, 6.301], [4.758, 7.742, 8.322], [3.239, 2.641, 10.852], [8.951, 7.599, 15.806], [5.814, 0.757, 10.153], [0.957, 1.545, 14.206], [0.358, 5.767, 5.922], [10.465, 2.928, 9.888], [0.947, 0.614, 10.507], [5.62, 6.753, 7.384], [9.351, 6.058, 8.448], [1.308, 5.34, 9.861], [9.143, 5.006, 9.663], [4.083, 9.208, 5.907], [3.754, 5.521, 10.46], [1.304, 6.288, 15.988], [9.804, 0.37, 7.141], [9.548, 7.456, 9.15], [4.896, 7.964, 5.182], [0.142, 5.61, 7.543], [4.504, 1.344, 7.906], [7.163, 9.478, 15.007], [0.973, 7.835, 16.428], [0.369, 1.413, 7.845], [4.37, 0.25, 5.483], [4.752, 5.774, 11.729], [9.456, 5.36, 5.187], [0.728, 5.4, 17.301], [3.315, 7.041, 8.488], [1.536, 9.773, 11.212], [5.406, 0.914, 11.727], [8.207, 6.273, 7.334], [3.06, 4.377, 6.241], [7.349, 2.369, 6.93], [6.068, 7.171, 18.154], [9.954, 5.178, 23.762], [6.458, 7.984, 23.817], [8.411, 0.355, 19.243], [1.208, 9.136, 23.386], [9.956, 10.427, 23.763], [8.205, 3.885, 23.39], [10.208, 4.013, 19.254], [1.206, 7.666, 21.995], [1.205, 5.141, 21.804], [2.955, 5.178, 23.757], [1.772, 10.079, 15.387], [8.615, 1.95, 17.947], [2.956, 1.302, 22.287], [3.515, 0.467, 17.294], [8.208, 9.134, 23.39], [6.453, 2.735, 23.818], [6.455, 1.298, 22.292], [1.206, 3.886, 23.385], [8.204, 2.414, 22.004], [6.396, 6.339, 20.076], [2.957, 6.552, 22.287], [8.249, 5.211, 19.61], [4.714, 10.391, 21.805], [5.646, 9.061, 18.368], [2.957, 7.988, 23.813], [4.712, 5.142, 21.806], [4.706, 3.885, 23.388], [2.534, 4.072, 19.232], [9.989, 1.172, 20.177], [1.226, 9.434, 19.923], [8.207, 7.665, 22.001], [2.937, 6.074, 16.03], [8.082, 4.453, 17.542], [8.205, 5.138, 21.807], [2.474, 9.098, 17.244], [9.76, 7.99, 17.892], [2.566, 1.456, 15.673], [4.709, 7.666, 21.999], [9.954, 1.299, 22.29], [6.143, 0.951, 17.638], [1.351, 2.538, 17.143], [1.141, 7.665, 18.873], [3.024, 6.254, 20.272], [8.205, 10.389, 21.808], [6.538, 2.882, 17.882], [6.456, 5.176, 23.764], [1.042, 10.335, 18.208], [7.112, 4.452, 13.878], [8.126, 6.88, 18.287], [1.204, 10.391, 21.803], [9.919, 3.411, 17.22], [9.959, 7.987, 23.813], [4.692, 0.309, 19.202], [4.71, 9.136, 23.388], [1.204, 2.414, 21.996], [1.221, 5.646, 19.573], [4.63, 2.863, 18.7], [6.564, 0.866, 20.089], [9.885, 6.362, 20.208], [6.458, 6.549, 22.291], [4.707, 2.416, 21.998], [9.955, 6.55, 22.289], [6.457, 10.426, 23.766], [2.958, 10.428, 23.756], [6.672, 3.872, 19.695], [2.954, 2.738, 23.811], [6.174, 6.69, 16.138], [4.62, 4.651, 19.839], [3.167, 9.194, 19.212], [9.956, 2.737, 23.815], [9.576, 9.137, 19.564], [9.647, 3.843, 15.351], [4.667, 5.692, 18.17], [4.519, 6.89, 14.774], [0.994, 3.834, 13.665], [1.319, 2.191, 19.364], [6.312, 2.047, 12.468], [5.102, 3.204, 14.152], [5.458, 10.231, 16.019], [2.884, 3.376, 15.033], [5.407, 9.823, 12.14], [3.985, 8.592, 15.977], [4.361, 1.185, 14.807], [8.79, 9.674, 17.189], [7.656, 4.001, 11.928], [8.03, 5.508, 15.533], [2.964, 1.098, 20.186], [6.238, 5.39, 11.294], [3.395, 4.156, 17.084], [5.55, 3.617, 16.261], [9.722, 9.938, 14.625]]}, "structure_after_r2SCAN": {"cell_angstrom": [10.5, 10.5, 29.0], "elements": "Si Si Si O O O O O Si O O O O O O O O O Si O Si O O O Si O O O O O Si O Si O O Si Si O Si Si Si O O O Si O O O Si O O Si O Si Si O O O O O O O O Si O O O Si Si O Si Si Hf O O Hf Hf O Hf O O O O O O Hf O Hf O Hf Hf O O Hf Hf O O O O Hf O O Hf O O O O Hf Hf Hf O Hf O O O O O Hf O O O O O Hf O Hf Hf O Hf O O O Hf O Hf O O O O O Hf O O O O O Y Y Y O Y Y O O O O O Y Y O O Y O O", "tags": "10100011001001011011010010101011010110001111011001101101000110010101100012212221222112122222121212221112112111221111212111212122111122222121112111111111111111111111", "positions_angstrom": [[4.703, 8.658, 11.182], [5.356, 6.507, 5.802], [5.423, 1.862, 9.099], [4.18, 5.397, 5.64], [1.628, 4.806, 5.569], [1.114, 8.47, 7.736], [4.753, 3.02, 10.021], [4.657, 4.981, 12.969], [8.049, 5.33, 6.013], [6.78, 2.412, 8.466], [2.384, 3.464, 11.653], [6.089, 2.103, 5.949], [2.906, 4.525, 7.865], [3.951, 1.388, 11.748], [0.042, 10.028, 5.937], [10.168, 4.392, 11.925], [0.781, 8.622, 10.294], [6.75, 5.894, 5.208], [2.846, 5.595, 9.122], [4.728, 7.301, 12.112], [1.043, 8.726, 6.143], [5.358, 8.166, 9.768], [2.514, 9.02, 5.584], [9.442, 9.755, 8.27], [1.005, 1.723, 9.323], [4.476, 9.098, 7.488], [3.223, 9.264, 10.878], [7.927, 3.803, 6.522], [1.316, 9.622, 12.647], [8.487, 1.21, 6.718], [0.164, 4.449, 10.39], [2.544, 2.158, 9.383], [0.017, 8.71, 8.893], [1.263, 5.713, 14.299], [3.513, 2.834, 5.928], [0.999, 10.309, 14.066], [9.002, 8.948, 15.416], [0.571, 7.324, 5.483], [4.574, 1.642, 6.301], [4.758, 7.742, 8.322], [3.333, 2.572, 10.769], [9.404, 7.37, 15.557], [5.806, 0.626, 10.047], [1.298, 1.414, 14.002], [0.358, 5.767, 5.922], [10.592, 2.918, 9.866], [1.034, 0.532, 10.427], [5.62, 6.753, 7.384], [9.351, 6.058, 8.448], [1.377, 5.39, 9.845], [9.227, 4.971, 9.652], [4.083, 9.208, 5.907], [3.883, 5.465, 10.358], [1.677, 6.165, 15.755], [9.804, 0.37, 7.141], [9.527, 7.461, 9.146], [4.896, 7.964, 5.182], [0.142, 5.61, 7.543], [4.504, 1.344, 7.906], [7.578, 9.191, 14.776], [1.381, 7.73, 16.13], [0.369, 1.413, 7.845], [4.37, 0.25, 5.483], [4.959, 5.702, 11.547], [9.456, 5.36, 5.187], [0.9, 5.389, 17.033], [3.315, 7.041, 8.488], [1.667, 9.683, 11.095], [5.509, 0.828, 11.642], [8.207, 6.273, 7.334], [3.06, 4.377, 6.241], [7.349, 2.369, 6.93], [6.529, 6.963, 17.86], [10.48, 4.967, 23.402], [6.984, 7.774, 23.458], [8.945, 0.076, 18.929], [1.734, 8.925, 23.027], [10.482, 10.217, 23.404], [8.731, 3.674, 23.032], [10.674, 3.777, 18.932], [1.732, 7.455, 21.636], [1.731, 4.93, 21.444], [3.481, 4.967, 23.398], [2.182, 9.933, 15.123], [9.095, 1.683, 17.619], [3.482, 1.091, 21.928], [3.967, 0.317, 16.942], [8.734, 8.924, 23.031], [6.979, 2.524, 23.459], [6.981, 1.088, 21.933], [1.732, 3.675, 23.026], [8.73, 2.203, 21.645], [6.881, 6.112, 19.763], [3.483, 6.341, 21.928], [8.732, 4.956, 19.279], [5.24, 10.18, 21.446], [6.106, 8.851, 18.027], [3.483, 7.777, 23.454], [5.238, 4.931, 21.446], [5.232, 3.674, 23.029], [3.007, 3.875, 18.856], [10.518, 0.932, 19.835], [1.723, 9.254, 19.597], [8.733, 7.454, 21.642], [3.291, 5.889, 15.932], [8.51, 4.192, 17.243], [8.731, 4.928, 21.448], [2.904, 8.936, 16.933], [10.254, 7.63, 17.674], [2.996, 1.299, 15.348], [5.235, 7.455, 21.64], [10.48, 1.088, 21.931], [6.575, 0.728, 17.237], [1.796, 2.42, 16.799], [1.711, 7.476, 18.543], [3.549, 6.035, 19.915], [8.731, 10.178, 21.449], [7.022, 2.613, 17.597], [6.982, 4.965, 23.405], [1.534, 10.219, 17.911], [7.412, 4.387, 13.59], [8.554, 6.601, 17.967], [1.73, 10.18, 21.444], [10.327, 3.188, 16.928], [10.485, 7.776, 23.454], [5.18, 0.112, 18.828], [5.236, 8.925, 23.029], [1.73, 2.204, 21.637], [1.738, 5.453, 19.244], [5.118, 2.611, 18.408], [7.09, 0.665, 19.699], [10.381, 6.182, 19.803], [6.984, 6.338, 21.932], [5.233, 2.205, 21.639], [10.481, 6.34, 21.93], [6.983, 10.215, 23.407], [3.484, 10.217, 23.397], [7.162, 3.633, 19.402], [3.48, 2.527, 23.452], [6.591, 6.499, 15.85], [5.129, 4.413, 19.515], [3.669, 9.023, 18.86], [10.482, 2.526, 23.456], [10.146, 8.872, 19.293], [10.026, 3.671, 15.064], [5.195, 5.433, 17.847], [4.877, 6.662, 14.573], [1.243, 3.712, 13.53], [1.814, 1.96, 18.999], [6.533, 1.946, 12.221], [5.481, 3.078, 13.905], [5.853, 10.043, 15.633], [3.32, 3.225, 14.742], [5.513, 9.75, 12.092], [4.375, 8.419, 15.632], [4.767, 1.017, 14.44], [9.17, 9.349, 17.042], [7.859, 3.974, 11.617], [8.429, 5.328, 15.256], [3.466, 0.901, 19.843], [6.436, 5.404, 11.029], [3.913, 3.911, 16.793], [6.021, 3.386, 15.988], [10.062, 9.866, 14.581]]}, "run_times": ["melt and quench of 2 cells with the learned potential PET-MAD, 64 runs (164 atoms): 2,638 to 8,267 s each on 4 vCPUs (AMD EPYC, Intel Xeon).", "r²SCAN relaxation, 128 runs (164 atoms): 107 to 719 s each on 16 vCPUs (AMD EPYC, Intel Xeon).", "HSE06 single point, 4 runs (164 atoms): 399 to 619 s each on 16 vCPUs (AMD EPYC, Intel Xeon)."]}